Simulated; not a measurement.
{"formula": "RbYS2", "space_group": "R-3m", "property": "point defect", "of": {"defect": "interstitial Y"}, "method": {"name": "HSE06 supercell at one k-point, with the atoms held where r²SCAN+rVV10 left them after a search in PBEsol, and corrected for its size", "program": "VASP 6.6.1, with our DFT code for the band gap and the permittivities, and pydefect 0.10.1 for the correction"}, "notes": ["Charges from +3 to −1 were calculated, in a supercell of 48 atoms whose images lie 11.4 Å apart. There, at one mean-value k-point, away from Γ, VASP relaxed 15 defect structures with PBEsol, and then, with r²SCAN+rVV10, the best at each charge that the defect held. A relaxation stops, often at its first step in the second functional, once it is predicted to gain under 4 meV more in the first or 8 meV in the second, and that gain is counted. One that runs out of steps may have up to 50 meV left. The size correction (after Kumagai and Oba) uses a static permittivity of 7.2 to 12.4 by axis.", "Each charge's spin was chosen at a k-point that splits degenerate levels, and in PBEsol unless another came close there, so a higher one may be the true one. Only its likeliest places were calculated, so a lower one may have been missed. Only the nearest neighbours are listed, so longer bonds may be left out.", "The remaining notes are on the crystal's structure and ground state.", "The gap in r²SCAN+rVV10 is typically 20 to 30% too narrow, by our tests."], "caution": "Some of these results are doubtful; see the notes after them.", "values": {"host_band_gap_eV": 3.27, "stable_charges": [3, 2, 1, 0], "transition_levels": [{"charges": "+3/+2", "above_valence_band_eV": 2.28, "below_conduction_band_eV": 0.99}, {"charges": "+2/+1", "above_valence_band_eV": 2.66, "below_conduction_band_eV": 0.61}, {"charges": "+1/0", "above_valence_band_eV": 3.13, "below_conduction_band_eV": 0.13}]}, "structure": {"cell": {"a": 4.046, "c": 22.828}, "sites": [["Rb", "3a", 0, 0, 0], ["Y", "3b", 0, 0, 0.5], ["S", "6c", 0, 0, 0.2313]], "relaxed_in": "r²SCAN+rVV10", "starting_structure": "a measured one from the Crystallography Open Database"}, "ground_state": {"method": "r²SCAN+rVV10", "program": "our DFT code", "energy_above_hull_meV_per_atom": 0, "magnetic_order": "none"}, "notes_on_the_results": {"notes": ["VASP then ran HSE06 on five of the defect's structures and on the perfect cell, with the atoms held. Those are the states that were stable in r²SCAN or might become so, and the hybrid hasn't tested any other charge. The valence-band top is the perfect cell's highest level, moved by r²SCAN's step from its k-point to the true top, and the gap of 3.3 eV is HSE06's by our DFT code.", "As the Fermi level rises through the gap, the defect's charge goes from +3 to +2, then +1, then 0. (+3/+2) lies 2.28 eV above the valence-band top and 0.99 eV below the conduction-band bottom. (+2/+1) lies 2.66 eV above the valence-band top and 0.61 eV below the conduction-band bottom. (+1/0) lies 3.13 eV above the valence-band top and 0.13 eV below the conduction-band bottom. No negative state was found to be stable in the gap (though the crossing (0/−1) lies only 0.19 eV inside the conduction band).", "Counting from the valence-band top, the study from r²SCAN+rVV10's energies, in the same gap, has (+3/+2) at 2.21 eV; (+2/0) at 2.77 eV.", "At a charge of +3, it has 4 S at 2.58 to 2.71 Å and 1 Rb at 3.14 Å. At a charge of +2, with one unpaired electron and 70% of the atoms' spin on two Y, it has 4 S at 2.60 to 2.77 Å and 3 Rb at 3.10 to 3.15 Å. At a charge of +1, with two unpaired electrons and 62% of the atoms' spin on two Y, it has 4 S at 2.62 to 2.85 Å, 3 Rb at 3.10 to 3.13 Å and 1 Y at 3.11 Å. At a charge of 0, with three unpaired electrons and 57% of the atoms' spin on two Y, it has 4 S at 2.62 to 2.92 Å, 3 Rb at 3.05 to 3.08 Å and 1 Y at 3.10 Å.", "HSE06 often makes so wide a gap too narrow, by a few tenths of an eV or, in the widest, by over 2 eV, so levels may lie further from one edge or both than is given, and one just inside the true gap may be missed."], "on_the_method": {"known_error": "This sort of defect wasn't checked systematically, but donors' levels deeper than 0.1 eV were 0.3 eV from measured ones on average, and anion vacancies' 0.5 eV."}}, "run_times": {"this_property": ["Our DFT code, r²SCAN single point, 2 runs (4 atoms): 4 s (100 k-points) and 6 s (392 k-points) on 4 vCPUs (AMD EPYC).", "Our DFT code, r²SCAN single point with band energies, 2 runs (4 atoms, 100 k-points): 4 s (bands at 8 k-points) and 6 s (bands at 68 k-points) on 4 vCPUs (AMD EPYC).", "Our DFT code, HSE06 single point (4 atoms, 100 k-points): 10 s on 16 vCPUs (AMD EPYC).", "Our DFT code, r²SCAN single point with band energies (4 atoms, 196 k-points, bands at 4 k-points): 5 s on 4 vCPUs (AMD EPYC).", "Our DFT code, r²SCAN DFPT Γ-point phonons, permittivity and Born charges with their ground state (4 atoms, 100 k-points, further k-points of its own for the field's response): 23 s on 4 vCPUs (AMD EPYC).", "pydefect, finite-size charge corrections, 21 runs: 2 s each on 4 vCPUs (AMD EPYC), summing to 42 s.", "Its runs, timed or not, include those on the perfect crystal, and the semilocal search for the defect's structures."]}}